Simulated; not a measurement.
{"formula": "Hf3Au", "space_group": "Pm-3n", "property": "Bader charges", "method": {"name": "r²SCAN, with Bader's analysis of the density", "program": "our DFT code", "known_error": "In our tests on over 100 crystals, our DFT code's and VASP's mean charges of an element differed by 0.01 e in the median, and by about 0.3 e at most, in perchlorates, where our DFT code's match a calculation with all the electrons."}, "notes": ["A Bader charge is not an oxidation state: in a salt it's usually smaller, and in an alloy it also counts how the atoms share the space.", "Our own script averages the atoms' charges, and gives any maximum of the density on a bond between two like atoms of a non-metal or metalloid to those atoms.", "Electrons between the atoms, as in an electride, count as an atom's unless the density has a maximum there.", "The values leave out spin–orbit coupling."], "structure": {"cell": {"a": 5.44}, "sites": [["Hf", "6c", 0.25, 0, 0.5], ["Au", "2a", 0, 0, 0]], "relaxed_in": "r²SCAN", "starting_structure": "a calculated one from the Open Quantum Materials Database"}, "values": {"mean_charges_e": {"Hf": 0.78, "Au": -2.34}, "mean_basin_volumes_Å3": {"Hf": 17.4, "Au": 28.2}}, "ground_state": {"method": "r²SCAN", "program": "our DFT code", "energy_above_hull_meV_per_atom": 51, "magnetic_order": "none"}, "run_times": {"this_property": ["Our DFT code, r²SCAN single point with Bader charges (8 atoms, 9×9×9 k-mesh): 25 s on 4 vCPUs (Intel Xeon)."]}}